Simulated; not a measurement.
{"formula": "Ti2MoTc3", "space_group": "P4/mmm", "property": "orbital make-up of the electronic states", "method": {"name": "r²SCAN, with Löwdin's projections of the states", "program": "our DFT code", "known_error": "In our tests on 61 crystals, our DFT code and VASP agreed within 0.05 eV on a centre and 1 point on a share nine times in ten, but another choice of orbitals often changes a share by 10 to 60% of itself, and typically moves a centre by 0.1 eV, or by 0.3 for an early metal's d and 0.7 for a metal's p."}, "notes": ["Our DFT code projects the states on free atoms' orbitals, made orthogonal by Löwdin's method, and our own script averages over energy, so counts and shares are approximate.", "A shell's centre is the mean energy of the middle 80% of its filled states, over all its element's atoms, and its marks are the means around their 10% and 90% points. Its count includes its share of the bonds, so a formally empty shell has one too.", "Energies are from the Fermi level, and states are counted down to −12 eV, or −17 for Ti 3d and Mo 4d. A shell may have gaps between its marks, so its centre is a mean and needn't be a level. Weight in a distant band can pull a mark far out, and the centre too.", "Densities of states are of both spins, and are converged to about 5%, except beside narrow peaks and in dips. Those at the Fermi level are averaged over about 0.1 eV, so beside a steep edge they take in its tail.", "The rest of the states lies in shells that aren't named, such as most elements' outer s, or in no orbital, as between the atoms. Most metals' empty p shells aren't projected on, so their neighbours' counts and shares take in part of that weight."], "values": {"filled_shells": {"Ti 3d": {"electrons_per_atom": 2.8, "centre_eV": -1.91, "lower_mark_eV": -3.7, "upper_mark_eV": -0.5}, "Mo 4d": {"electrons_per_atom": 5.1, "centre_eV": -3.21, "lower_mark_eV": -4.8, "upper_mark_eV": -1.1}, "Tc 4d": {"electrons_per_atom": 6.2, "centre_eV": -2.33, "lower_mark_eV": -4.2, "upper_mark_eV": -0.7}}, "states_at_the_fermi_level_per_eV_per_atom": 0.66, "mean_states_per_eV_per_atom_in_ranges_from_the_fermi_level": {"−1.5 to 0 eV": 1.12, "−0.3 to 0 eV": 0.8, "0 to 0.3 eV": 0.42, "0 to 1.5 eV": 0.58}, "shares_at_the_fermi_level_percent": {"Tc 4d": 59, "Ti 3d": 18, "Mo 4d": 8, "the rest": 15}, "states_at_the_fermi_level_per_eV_per_atom_of_its_element": {"Ti 3d": 0.35, "Mo 4d": 0.31, "Tc 4d": 0.79}}, "structure": {"cell": {"a": 3.094, "c": 9.302}, "sites": [["Ti", "2g", 0, 0, 0.337], ["Mo", "1a", 0, 0, 0], ["Tc", "1d", 0.5, 0.5, 0.5], ["Tc", "2h", 0.5, 0.5, 0.1642]], "relaxed_in": "r²SCAN", "starting_structure": "a calculated one from the Open Quantum Materials Database"}, "ground_state": {"method": "r²SCAN", "program": "our DFT code", "energy_above_hull_meV_per_atom": 20, "magnetic_order": "none"}, "notes_on_the_results": {"notes": ["Within 1.5 eV of the Fermi level the density of states, per eV and atom and averaged over about 0.1 eV, is highest (1.53) at −1.35 eV. Within 1.5 eV of the Fermi level it is lowest (0.30) at +0.45 eV.", "The remaining notes are on the crystal's structure and ground state.", "The crystal lies 20 meV per atom above another structure of this formula, one built by analogy with a form of Ti₂ReTc₃, in space group Cmmm."]}, "run_times": {"this_property": ["Our DFT code, r²SCAN single point with density of states (6 atoms, 484 k-points, 3,087-point k-mesh for the density of states): 41 s on 4 vCPUs (Intel Xeon)."]}}